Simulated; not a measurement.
{"formula": "Ba2Mg4AgIn3", "space_group": "P-4m2", "property": "electric field gradients and quadrupole couplings", "method": {"name": "r²SCAN", "program": "dft", "known_error": "In our tests on 74 crystals, 83 quadrupole couplings of various elements lay typically 10% from the measured ones, and within 25% four times in five, though small ones can be far off."}, "notes": ["The gradients are for atoms at rest. Vzz is the tensor's principal value of largest size. A coupling is the size of eQVzz/h, for the isotope's tabulated quadrupole moment Q (Stone, IAEA, INDC(NDS)-0833, 2021). A site's number counts its element's sites in the structure's order.", "Spin–orbit coupling is left out, which can move the gradients at and beside In. In our tests it moved some heavy elements' by next to nothing, and Bi's in Bi₂Se₃ by over half."], "caution": "Some of these results are doubtful; see the notes after them.", "values": {"sites": {"Ba": {"Vzz_1e21_V_per_m2": -3.16, "asymmetry": 0.68, "isotope": "137Ba", "quadrupole_coupling_size_MHz": 18.0, "highest_NQR_line_MHz": 9.68}, "Mg1": {"Vzz_1e21_V_per_m2": -0.07, "asymmetry": 0.0, "isotope": "25Mg", "quadrupole_coupling_size_MHz": 0.358, "highest_NQR_line_MHz": 0.107}, "Mg2": {"Vzz_1e21_V_per_m2": 0.07, "asymmetry": 0.0, "isotope": "25Mg", "quadrupole_coupling_size_MHz": 0.315, "highest_NQR_line_MHz": 0.094}, "Mg3": {"Vzz_1e21_V_per_m2": 0.96, "asymmetry": 0.44, "isotope": "25Mg", "quadrupole_coupling_size_MHz": 4.61, "highest_NQR_line_MHz": 1.34}, "Ag": {"Vzz_1e21_V_per_m2": 9.41, "asymmetry": 0.0}, "In1": {"Vzz_1e21_V_per_m2": -6.4, "asymmetry": 0.0, "Vzz_axis": "along c", "isotope": "115In", "quadrupole_coupling_size_MHz": 119, "highest_NQR_line_MHz": 19.9}, "In2": {"Vzz_1e21_V_per_m2": 2.62, "asymmetry": 0.47, "Vzz_axis": "along c (towards a neighbouring Mg)", "isotope": "115In", "quadrupole_coupling_size_MHz": 48.8, "highest_NQR_line_MHz": 7.99}}}, "structure": {"cell": {"a": 4.994, "c": 11.733}, "sites": [["Ba", "2g", 0, 0.5, 0.2549], ["Mg", "1a", 0, 0, 0], ["Mg", "1b", 0.5, 0.5, 0], ["Mg", "2g", 0, 0.5, 0.6165], ["Ag", "1c", 0.5, 0.5, 0.5], ["In", "1d", 0, 0, 0.5], ["In", "2g", 0, 0.5, 0.8628]], "relaxed_in": "r²SCAN", "starting_structure": "a calculated one from the Alexandria database"}, "ground_state": {"method": "r²SCAN", "program": "dft", "energy_above_hull_meV_per_atom": 62, "magnetic_order": "none"}, "notes_on_the_results": {"notes": ["At In2, a coarser mesh of k-points changes the gradient by 7%.", "By Löwdin's projections, In1's p orbital along the axis of Vzz holds 1.04 electrons, and the two across it 1.04 each on average; In2's p orbital along the axis of Vzz holds 1.06 electrons, and the two across it 1.05 each on average. These counts move charge from anions to cations, so they compare only between sites with like neighbours, and to about 0.03 electron. In our tests an imbalance of under 0.2 electron followed the gradient poorly.", "At Ba, Mg1, Mg2, Mg3 and Ag, a coarser mesh of k-points may change the gradient by up to a quarter, or by 0.04 × 10²¹ V/m² where it is small."]}, "run_times": {"this_property": ["r²SCAN single point with electric field gradients, 2 runs (10 atoms): 13 s (648 k-points) and 23 s (1,352 k-points) on 16 vCPUs (AMD EPYC).", "r²SCAN single point (10 atoms, 294 k-points): 28 s on 4 vCPUs (AMD EPYC).", "Together these used 11 vCPU-minutes."]}}